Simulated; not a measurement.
{"material": "amorphous La₅₁Hf₄₉ oxynitride with 12% N", "family": "amorphous high-κ oxides", "design": {"base": "Hf", "second": "La", "second_percent": 51, "third": null, "third_percent": 0, "fourth": null, "fourth_percent": 0, "nitrogen": 12}, "nominal_atomic_percent": {"Hf": 18.52, "La": 19.27, "N": 7.47, "O": 54.75}, "method": "One cell of this glass, which learned potentials quenched from the melt and DFT then relaxed. One cell's values scatter about the glass's. Springs kept the hot anions from pairing. So fast a quench leaves more disorder than a real glass has, and the composition may really crystallise or unmix. VASP then calculated the cells in r²SCAN+rVV10 at one k-point, without spin. A cell counts as relaxed if no force is over 0.15 eV/Å. A learned potential proposes how the ions follow a strain or a field, and directions in which it slides are pinned. That can leave one cell's modulus a fifth too high. The moduli are Voigt's averages, an upper bound. Neighbours are counted within 1.32 times the cation's usual distance to its three nearest anions, and their means are over the cations. The mean bond length averages each kind of bond's median. The formation energy is from the elements' crystals and molecules, whose runs had their own cutoff and k-meshes, with no correction. The electrons' responses are plain r²SCAN's. The spectrum is of independent electrons on a finer mesh, with the empty bands raised by HSE06's shift. Tauc's line is fitted where α is 30,000 to 200,000 per cm, and no gap is given where it ends well below the cells' lowest transitions. The index is at 633 nm, from ε∞ in a finite field, with that spectrum's dispersion.", "check_against_measurements": {"summary": "Against measurements on dense films and bulk glasses of oxides and oxynitrides, this method's mean error, and its root-mean-square error in a change, were: density 1% low and 5% (45 cases); Young's modulus 18% low and 21% (29 cases); index 1% high and 3% (34 cases); dielectric constant κ 3% low and 37% (76 cases); Tauc gap 13% low and 23% (31 cases, and 1 with no value). Over amorphous materials of all sorts, they were 1% high and 2% for 50 bond lengths, and 1% high and 13% for 53 coordination numbers. No formation energy or thermal conductivity was compared.", "properties": {"density": {"bar": "met", "least_change_taken_as_resolved": "12%"}, "Young's modulus": {"bar": "missed, with an error in a change of 21% (23% among films), against a bar of 11% and 64% for predicting no change", "least_change_taken_as_resolved": "26%"}, "refractive index": {"bar": "missed, with an error in a change of 4.1% among films, against a bar of 3.5% and 19% for predicting no change", "least_change_taken_as_resolved": "7%"}, "dielectric constant κ": {"bar": "missed, with an error in a change of 37% (45% among films), against a bar of 15% and 90% for predicting no change", "least_change_taken_as_resolved": "57%"}, "Tauc gap": {"bar": "missed, with an error in a change of 23%, against a bar of 9% and 39% for predicting no change", "least_change_taken_as_resolved": "26%"}, "mean bond length": {"bar": "missed, with an error in a change of 2.7% among films, against a bar of 2% and 22% for predicting no change", "least_change_taken_as_resolved": "4%"}, "mean coordination number": {"bar": "missed, with an error in a change of 13% (15% among films), against a bar of 10% and 69% for predicting no change", "least_change_taken_as_resolved": "17%"}}}, "known_limit": "In the comparison with measurements, five of nine films with much La or Zr had a calculated κ of 1.6 to 1.8 times the measured one, though two of LaLuO₃ had a third too little. So a rise in κ that comes from adding either may not be real.", "atoms_in_the_cell": {"Hf": 19, "La": 20, "N": 8, "O": 56}, "density_g_per_cm3": 7.506, "youngs_modulus_gpa": 98.056, "mean_coordination": 6.179, "mean_bond_length_angstrom": 2.312, "formation_energy_ev_per_atom": -3.466, "static_dielectric_constant": 21.308, "refractive_index": 2.13, "tauc_gap_ev": 4.101, "bulk_modulus_gpa": 90.807, "shear_modulus_gpa": 37.142, "electronic_dielectric_constant": 4.358, "hse06_gap_between_levels_at_gamma_ev": 3.75, "failures": [], "structure_from_the_learned_potential": {"cubic_cell_side_angstrom": 11.69, "positions_angstrom": {"Hf": [[2.772, 10.987, 8.077], [10.368, 9.182, 11.564], [8.67, 0.636, 5.229], [0.333, 7.965, 8.423], [3.897, 3.656, 1.499], [5.569, 1.701, 6.952], [3.184, 9.062, 10.725], [7.624, 11.474, 9.351], [11.319, 10.476, 5.724], [4.169, 5.847, 10.55], [2.545, 4.133, 4.265], [2.954, 1.359, 3.213], [5.236, 8.75, 7.987], [10.002, 3.64, 0.783], [6.714, 5.374, 1.421], [6.822, 5.537, 8.285], [3.827, 5.031, 7.359], [4.383, 7.719, 1.983], [0.309, 5.466, 6.52]], "La": [[5.971, 6.573, 4.923], [8.827, 0.333, 1.01], [1.188, 4.17, 9.666], [6.817, 8.384, 10.923], [1.078, 1.899, 6.817], [5.24, 10.265, 4.92], [1.27, 6.052, 1.318], [8.681, 8.281, 6.78], [5.055, 11.381, 0.986], [11.372, 2.149, 3.44], [6.715, 2.954, 10.696], [8.322, 8.822, 2.741], [2.406, 7.797, 4.942], [9.208, 5.124, 4.761], [9.376, 2.809, 7.844], [11.189, 11.286, 9.087], [0.931, 9.801, 2.094], [6.533, 2.696, 3.551], [9.605, 6.195, 10.283], [1.398, 0.935, 0.063]], "N": [[6.025, 3.38, 1.267], [10.543, 8.251, 9.772], [4.616, 8.273, 3.902], [4.235, 3.024, 3.525], [1.78, 2.285, 4.672], [1.963, 4.017, 2.337], [1.018, 11.202, 7.016], [6.83, 9.783, 8.754]], "O": [[8.697, 1.164, 3.363], [3.081, 4.264, 11.315], [10.055, 10.131, 1.827], [1.952, 4.131, 7.195], [5.171, 6.629, 7.373], [11.618, 5.841, 8.703], [8.319, 2.576, 5.773], [11.33, 4.751, 11.451], [1.03, 5.608, 4.644], [7.588, 5.467, 6.506], [2.337, 7.771, 2.519], [6.683, 1.567, 8.556], [4.19, 11.523, 3.29], [9.137, 0.382, 8.041], [6.491, 7.362, 1.963], [1.478, 7.142, 6.93], [3.809, 9.576, 6.765], [6.509, 0.654, 5.485], [9.024, 10.706, 10.633], [8.521, 5.058, 0.573], [6.707, 0.475, 11.107], [0.002, 8.02, 0.872], [7.75, 7.116, 8.96], [3.669, 5.603, 5.369], [8.318, 7.346, 4.527], [6.393, 8.654, 6.227], [2.854, 5.735, 9.033], [5.073, 3.549, 6.622], [8.791, 2.392, 11.428], [8.162, 4.328, 9.203], [4.462, 5.695, 1.713], [1.254, 0.484, 2.474], [2.66, 10.488, 0.356], [11.635, 10.856, 11.374], [4.708, 7.76, 9.747], [1.71, 9.194, 9.241], [3.852, 0.786, 7.171], [10.901, 9.231, 7.267], [10.742, 0.784, 5.415], [3.457, 1.618, 1.153], [6.148, 5.941, 11.162], [4.843, 9.069, 0.491], [9.171, 10.295, 5.297], [7.021, 10.672, 2.069], [11.008, 1.898, 1.12], [11.439, 2.314, 8.89], [2.919, 7.183, 11.582], [7.111, 4.902, 3.449], [5.161, 4.556, 9.085], [10.345, 6.546, 6.329], [10.945, 3.732, 6.239], [4.174, 10.217, 9.393], [1.89, 0.511, 9.454], [0.662, 9.465, 4.408], [8.771, 8.018, 0.378], [10.129, 4.018, 2.744]]}}, "structure_relaxed_by_dft": {"cubic_cell_side_angstrom": 11.666, "positions_angstrom": {"Hf": [[2.997, 11.129, 7.94], [10.253, 9.089, 11.528], [8.664, 0.597, 5.138], [0.281, 7.878, 8.394], [3.846, 3.677, 1.52], [5.979, 1.799, 6.83], [3.149, 9.054, 10.67], [7.603, 11.416, 9.437], [11.374, 10.497, 5.692], [4.162, 5.876, 10.501], [2.503, 4.122, 4.284], [2.885, 1.345, 3.198], [5.229, 8.695, 7.943], [9.958, 3.628, 0.714], [6.675, 5.389, 1.445], [6.792, 5.447, 8.116], [3.83, 5.004, 7.323], [4.334, 7.715, 1.961], [0.294, 5.432, 6.556]], "La": [[5.951, 6.59, 4.848], [8.867, 0.335, 1.007], [1.217, 4.144, 9.684], [6.825, 8.38, 10.882], [0.969, 1.925, 6.792], [5.159, 10.314, 4.952], [1.228, 6.037, 1.308], [8.666, 8.339, 6.838], [5.033, 11.379, 0.993], [11.329, 2.226, 3.394], [6.714, 2.985, 10.686], [8.232, 8.86, 2.757], [2.382, 7.794, 4.94], [9.267, 5.27, 4.708], [9.387, 2.644, 8.057], [11.365, 11.091, 9.03], [0.887, 9.765, 2.054], [6.478, 2.665, 3.461], [9.511, 6.139, 10.196], [1.359, 0.934, 0.033]], "N": [[5.956, 3.377, 1.263], [10.388, 8.265, 9.665], [4.572, 8.301, 3.88], [4.191, 3.013, 3.54], [1.73, 2.28, 4.674], [1.898, 3.997, 2.356], [1.182, 11.207, 6.898], [6.811, 9.765, 8.714]], "O": [[8.81, 1.348, 3.348], [3.031, 4.353, 11.354], [10.018, 10.05, 1.839], [1.957, 4.099, 7.152], [5.149, 6.601, 7.316], [11.585, 5.797, 8.737], [8.033, 2.309, 6.141], [11.275, 4.748, 11.404], [0.943, 5.573, 4.658], [7.605, 5.509, 6.354], [2.294, 7.753, 2.521], [6.825, 1.561, 8.582], [4.109, 11.492, 3.262], [9.264, 0.244, 8.333], [6.46, 7.363, 2.025], [1.493, 7.089, 6.943], [3.772, 9.509, 6.753], [6.551, 0.564, 5.23], [8.664, 10.412, 10.881], [8.371, 4.884, 0.442], [6.622, 0.541, 11.127], [0.011, 7.991, 0.801], [7.629, 7.053, 8.866], [3.656, 5.583, 5.348], [8.401, 7.396, 4.497], [6.389, 8.642, 6.182], [2.854, 5.718, 8.981], [5.287, 3.639, 6.69], [8.845, 2.32, 11.218], [8.147, 4.322, 9.106], [4.463, 5.678, 1.865], [1.179, 0.494, 2.459], [2.593, 10.471, 0.334], [11.462, 10.856, 11.345], [4.666, 7.751, 9.702], [1.595, 9.067, 9.326], [4.26, 0.725, 7.019], [10.964, 9.289, 7.236], [10.709, 0.835, 5.477], [3.397, 1.637, 1.15], [6.073, 6.004, 11.217], [4.85, 9.085, 0.476], [9.177, 10.302, 5.257], [7.013, 10.812, 2.167], [10.962, 1.905, 1.092], [11.524, 2.334, 8.979], [2.968, 7.201, 11.619], [7.158, 4.88, 3.425], [5.16, 4.561, 9.105], [10.368, 6.629, 6.459], [10.812, 3.742, 6.284], [4.149, 10.179, 9.321], [2.013, 0.521, 9.385], [0.687, 9.461, 4.368], [8.766, 7.808, 0.39], [10.142, 4.127, 2.647]]}}, "run_times": ["melt and quench on the learned potential PET-MAD-S 1.6 (with VASP's single points, to correct its pressure), 6 runs (98 to 103 atoms): 4,439 to 13,623 s each on 4 vCPUs (AMD EPYC, Intel Xeon).", "r²SCAN+rVV10 relaxation in VASP, 6 runs (98 to 103 atoms): 853 to 8,049 s each on 16 vCPUs (AMD EPYC, Intel Xeon).", "r²SCAN response to a field in VASP, 4 runs (98 to 103 atoms): 2,945 to 4,804 s each on 16 vCPUs (AMD EPYC, Intel Xeon).", "r²SCAN+rVV10 force constants in VASP, 4 runs (98 to 103 atoms): 952 to 2,969 s each on 16 vCPUs (AMD EPYC).", "r²SCAN+rVV10 elastic constants in VASP, 6 runs (98 to 103 atoms): 1,770 to 2,801 s each on 16 vCPUs (AMD EPYC, Intel Xeon).", "HSE06 levels in VASP, 4 runs (98 to 103 atoms): 501 to 574 s each on 16 vCPUs (AMD EPYC, Intel Xeon).", "r²SCAN optical spectrum in VASP, 4 runs (98 to 103 atoms): 952 to 1,509 s each on 16 vCPUs (AMD EPYC, Intel Xeon).", "r²SCAN response to a field in VASP (again, by damped steps, as the Born charges had missed their sum rule) (103 atoms): 4,392 s on 16 vCPUs (AMD EPYC)."]}